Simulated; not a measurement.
{"material": "amorphous Lu₀.₆Ga₀.₄O₁.₀₉N₀.₂₇ on SiGe", "family": "amorphous insulators on silicon, germanium and other cubic channels", "design": {"channel": "SiGe", "host": "Lu", "guest": "Ga", "share": 0.4, "nitrogen": 0.2}, "what": "one periodic stack of amorphous Lu₀.₆Ga₀.₄O₁.₀₉N₀.₂₇ and SiGe(001), with two interfaces", "formula": "Ga22Lu33Ge44N19O70Si44", "method": "A stack is periodic, with two abrupt interfaces on SiGe(001), and has no native oxide, interlayer, hydrogen or fixed charge. The insulator has just enough extra anions to take the electrons of the faces' cut bonds. The channel is an unstrained, ordered cell of eight atoms, and not a random alloy. The insulator was melted and quenched between the faces by the learned potential PET-MAD, with every mass set to 25 u, under restraints that keep the channel whole, its back bonds free of anions, the anions apart and the film unpolarised. Then r²SCAN relaxed it for up to about eight steps at one k-point, with the channel's inner planes held, and lined up the two sides by the potentials at their atoms. The insulator's edges are medians over 6 cells of the glass alone, which PET-MAD quenched and r²SCAN relaxed. They are from PBE0 with 1/ε∞ of exact exchange, in one snapshot of PET-MAD's zero-point and 300 K vibrations. The channel's edges are HSE06's at r²SCAN's lattice, with the valence edge raised as spin–orbit coupling raises r²SCAN's. The code is our DFT code, but for the channel's lattice and spin–orbit shift and the glass's ε∞, which are VASP's.", "check_against_measurements": {"summary": "This method failed its check, against internal photoemission from one group on 12 channels and photoemission from seven groups on silicon. Between channels, a change in the insulator's conduction edge over the channel's valence edge was 0.68 eV off (root mean square), where 0.5 was allowed and predicting no change gives 0.70. A change of insulator was 0.69 eV off for electrons, against 0.64, and 0.87 for holes, against 0.92. Without silica, both were about twice as far off as predicting no change. Against internal photoemission, the conduction edges of insulators other than silica lay 0.5 eV too low on silicon, on average, and 0.5 eV too high on germanium. Barriers for holes were 0.7 eV too high on average, and Al₂O₃'s and HfO₂'s on silicon 0.9 to 2.3 eV too high. Nine of the alloy channels weren't compared, SiGe among them. The channel's gap, which the barrier for electrons subtracts, is unchecked, as are the density, the permittivity and the bonds.", "properties": {}}, "caveats": ["The potential feels no long-range field, and it sets where the ions near the interface end up, and so the interface's dipole. Melting eight pairs again in r²SCAN moved their mean barriers by up to 0.7 eV, and the standard errors leave that out.", "A stack has a gap if r²SCAN gives it over 0.3 eV at its one k-point. The others are averaged in, and the mean is unsound if they are the majority.", "By our own rule, a cell is partly crystallised if its cations' strongest Bragg peak is over half a perfect crystal's. Glassy ones have 0.15 to 0.4 of it, and some lie between.", "The hybrid's gaps of these glasses can miss those of real films by about 2 eV either way. Silica's is 9.9 eV against a measured 8.9 (Afanas'ev and Stesmans, 2000)."], "this_stack": {"electron_barrier_ev": 1.106, "hole_barrier_ev": 2.112, "r2scan_gap_at_one_k_point_ev": 1.15}, "mean_of_all_stacks": {"electron_barrier_ev": 1.302, "hole_barrier_ev": 1.909, "percent_with_a_gap": 50.0}, "partly_crystallised": false, "strongest_bragg_peak_of_the_cations": 0.28, "mean_atom_of_the_channel_faces": {"bonds_to_insulator_anions": 2.0, "bonds_to_insulator_cations": 0.0, "bonds_along_the_face": 0.0, "share_with_under_four_bonds": 0.0}, "largest_force_left_ev_angstrom": 0.049, "quench_ps": 13.8, "structure_from_learned_potential": {"lattice_angstrom": [[11.106, 0.0, 0.0], [0.0, 11.106, 0.0], [0.0, 0.0, 31.713]], "sites_fractional": [["Si", 0.9781, 0.9874, 0.438], ["Ge", 0.2722, 0.2813, 0.4414], ["Si", 0.0211, 0.5184, 0.4398], ["Ge", 0.2282, 0.7314, 0.4339], ["Si", 0.516, 0.0209, 0.4446], ["Ge", 0.7235, 0.2328, 0.429], ["Si", 0.4965, 0.4781, 0.4375], ["Ge", 0.7805, 0.7651, 0.4337], ["Si", 0.1237, 0.3791, 0.3961], ["Ge", 0.3786, 0.1257, 0.3983], ["Si", 0.1147, 0.8779, 0.394], ["Ge", 0.3847, 0.6214, 0.3955], ["Si", 0.6143, 0.3745, 0.3883], ["Ge", 0.8753, 0.118, 0.3915], ["Si", 0.6178, 0.8778, 0.3986], ["Ge", 0.8917, 0.623, 0.391], ["Si", 0.0043, 0.2501, 0.3517], ["Ge", 0.2473, 0.0034, 0.3527], ["Si", 0.0057, 0.7529, 0.3481], ["Ge", 0.2484, 0.5015, 0.3509], ["Si", 0.4961, 0.2439, 0.349], ["Ge", 0.7413, 0.996, 0.3501], ["Si", 0.5047, 0.7508, 0.3522], ["Ge", 0.749, 0.5027, 0.35], ["Si", 0.1223, 0.125, 0.3064], ["Ge", 0.3778, 0.375, 0.3064], ["Si", 0.1223, 0.625, 0.3064], ["Ge", 0.3778, 0.875, 0.3064], ["Si", 0.6223, 0.125, 0.3064], ["Ge", 0.8778, 0.375, 0.3064], ["Si", 0.6223, 0.625, 0.3064], ["Ge", 0.8778, 0.875, 0.3064], ["Si", 0.0027, 0.0, 0.2627], ["Ge", 0.2472, 0.25, 0.2627], ["Si", 0.0027, 0.5, 0.2627], ["Ge", 0.2472, 0.75, 0.2627], ["Si", 0.5027, 0.0, 0.2627], ["Ge", 0.7472, 0.25, 0.2627], ["Si", 0.5027, 0.5, 0.2627], ["Ge", 0.7472, 0.75, 0.2627], ["Si", 0.1223, 0.375, 0.2189], ["Ge", 0.3778, 0.125, 0.2189], ["Si", 0.1223, 0.875, 0.2189], ["Ge", 0.3778, 0.625, 0.2189], ["Si", 0.6223, 0.375, 0.2189], ["Ge", 0.8778, 0.125, 0.2189], ["Si", 0.6223, 0.875, 0.2189], ["Ge", 0.8778, 0.625, 0.2189], ["Si", 0.0027, 0.25, 0.1751], ["Ge", 0.2472, 0.0, 0.1751], ["Si", 0.0027, 0.75, 0.1751], ["Ge", 0.2472, 0.5, 0.1751], ["Si", 0.5027, 0.25, 0.1751], ["Ge", 0.7472, 0.0, 0.1751], ["Si", 0.5027, 0.75, 0.1751], ["Ge", 0.7472, 0.5, 0.1751], ["Si", 0.1223, 0.125, 0.1313], ["Ge", 0.3778, 0.375, 0.1313], ["Si", 0.1223, 0.625, 0.1313], ["Ge", 0.3778, 0.875, 0.1313], ["Si", 0.6223, 0.125, 0.1313], ["Ge", 0.8778, 0.375, 0.1313], ["Si", 0.6223, 0.625, 0.1313], ["Ge", 0.8778, 0.875, 0.1313], ["Si", 0.0092, 0.9926, 0.088], ["Ge", 0.2484, 0.2529, 0.0878], ["Si", 0.013, 0.5001, 0.0871], ["Ge", 0.2513, 0.748, 0.0839], ["Si", 0.5052, 0.0006, 0.0838], ["Ge", 0.7509, 0.2381, 0.0871], ["Si", 0.5125, 0.4923, 0.0868], ["Ge", 0.7513, 0.7463, 0.0843], ["Si", 0.1419, 0.3873, 0.0417], ["Ge", 0.3791, 0.1391, 0.0416], ["Si", 0.1196, 0.8759, 0.0386], ["Ge", 0.4039, 0.6295, 0.0437], ["Si", 0.6275, 0.358, 0.0422], ["Ge", 0.8891, 0.1152, 0.0446], ["Si", 0.6302, 0.8763, 0.0383], ["Ge", 0.8972, 0.6248, 0.0419], ["Si", 0.0097, 0.2556, 0.0076], ["Ge", 0.2222, 0.0424, 0.9967], ["Si", 0.9869, 0.7632, 0.9903], ["Ge", 0.2996, 0.5015, 0.9941], ["Si", 0.4786, 0.2721, 0.9925], ["Ge", 0.7875, 0.9718, 0.995], ["Si", 0.5025, 0.7632, 0.9932], ["Ge", 0.7982, 0.454, 0.0088], ["O", 0.0912, 0.3997, 0.8043], ["O", 0.2365, 0.1736, 0.8707], ["N", 0.3921, 0.9986, 0.6789], ["O", 0.0704, 0.7228, 0.9501], ["O", 0.4621, 0.981, 0.49], ["Lu", 0.8564, 0.6028, 0.8541], ["O", 0.477, 0.1829, 0.8629], ["O", 0.7404, 0.5107, 0.9607], ["O", 0.0644, 0.6465, 0.8444], ["O", 0.6525, 0.3599, 0.5449], ["O", 0.2594, 0.8382, 0.8779], ["Lu", 0.609, 0.7362, 0.6774], ["Lu", 0.3739, 0.3046, 0.9046], ["N", 0.372, 0.6226, 0.5447], ["O", 0.9194, 0.9696, 0.5422], ["Lu", 0.7618, 0.9734, 0.5845], ["O", 0.6541, 0.3279, 0.9136], ["Ga", 0.4231, 0.4702, 0.8118], ["Lu", 0.0946, 0.8025, 0.7122], ["Lu", 0.0194, 0.3225, 0.7496], ["N", 0.9039, 0.3414, 0.9843], ["O", 0.7995, 0.6582, 0.7857], ["O", 0.9452, 0.4814, 0.4802], ["N", 0.3637, 0.599, 0.7788], ["O", 0.0072, 0.3909, 0.6321], ["Lu", 0.2473, 0.8025, 0.9442], ["Lu", 0.6088, 0.7662, 0.884], ["Ga", 0.1716, 0.4032, 0.6211], ["Lu", 0.3842, 0.8226, 0.5341], ["Lu", 0.1209, 0.5617, 0.9037], ["O", 0.8096, 0.1249, 0.6268], ["O", 0.5786, 0.5198, 0.4774], ["Ga", 0.1996, 0.314, 0.8361], ["Ga", 0.7567, 0.238, 0.5283], ["N", 0.5795, 0.7416, 0.8135], ["O", 0.4388, 0.7228, 0.6443], ["O", 0.2706, 0.5984, 0.9486], ["O", 0.6506, 0.9165, 0.6504], ["O", 0.4667, 0.4417, 0.8684], ["O", 0.8619, 0.3998, 0.7191], ["Lu", 0.0919, 0.8399, 0.8462], ["Ga", 0.2986, 0.3261, 0.7397], ["N", 0.7959, 0.8105, 0.8645], ["N", 0.8318, 0.5074, 0.5723], ["O", 0.6329, 0.5788, 0.723], ["O", 0.5327, 0.9447, 0.8899], ["O", 0.1622, 0.9803, 0.7294], ["O", 0.2593, 0.7804, 0.4847], ["Lu", 0.8477, 0.5926, 0.7211], ["O", 0.383, 0.284, 0.5566], ["Lu", 0.4926, 0.114, 0.5474], ["O", 0.8881, 0.8796, 0.4583], ["Lu", 0.431, 0.3257, 0.6314], ["Ga", 0.4053, 0.6056, 0.6025], ["Lu", 0.6434, 0.352, 0.8476], ["N", 0.7244, 0.9641, 0.7687], ["N", 0.7321, 0.17, 0.85], ["Ga", 0.8594, 0.8981, 0.912], ["O", 0.1677, 0.9025, 0.6505], ["O", 0.2674, 0.7256, 0.7027], ["Ga", 0.3258, 0.8449, 0.6687], ["O", 0.7663, 0.0268, 0.9403], ["Lu", 0.0869, 0.9201, 0.5885], ["Lu", 0.0879, 0.1143, 0.9095], ["Lu", 0.4687, 0.4483, 0.5336], ["O", 0.2191, 0.4089, 0.8835], ["O", 0.7888, 0.6736, 0.6637], ["Lu", 0.5759, 0.5077, 0.9311], ["Lu", 0.8466, 0.3769, 0.9206], ["Ga", 0.7381, 0.1152, 0.7945], ["N", 0.1445, 0.1066, 0.5658], ["O", 0.3907, 0.85, 0.9827], ["O", 0.1276, 0.6118, 0.4569], ["O", 0.3928, 0.3911, 0.4599], ["O", 0.5879, 0.4457, 0.7894], ["Ga", 0.4448, 0.7475, 0.7785], ["Ga", 0.8852, 0.2485, 0.8393], ["Lu", 0.5413, 0.0106, 0.7362], ["Lu", 0.8841, 0.283, 0.6627], ["O", 0.8248, 0.4103, 0.8435], ["O", 0.0278, 0.0771, 0.4727], ["Ga", 0.0129, 0.1105, 0.5295], ["N", 0.8998, 0.1969, 0.7832], ["O", 0.0082, 0.9503, 0.8945], ["Lu", 0.8277, 0.9863, 0.6791], ["Ga", 0.2134, 0.258, 0.5478], ["O", 0.9683, 0.1356, 0.6964], ["Ga", 0.6603, 0.1897, 0.6442], ["O", 0.2963, 0.5078, 0.6381], ["O", 0.9964, 0.7301, 0.5493], ["O", 0.6715, 0.5774, 0.8777], ["N", 0.8745, 0.8479, 0.9701], ["Lu", 0.1721, 0.6441, 0.5317], ["Lu", 0.7681, 0.5036, 0.5038], ["Ga", 0.732, 0.8359, 0.8067], ["Lu", 0.9887, 0.0366, 0.7584], ["O", 0.9153, 0.2486, 0.5455], ["Lu", 0.3509, 0.5601, 0.7029], ["O", 0.1796, 0.2171, 0.7303], ["Lu", 0.8639, 0.6947, 0.6022], ["O", 0.55, 0.7016, 0.9487], ["O", 0.7683, 0.309, 0.4752], ["Ga", 0.4968, 0.998, 0.633], ["N", 0.3424, 0.3176, 0.798], ["N", 0.6945, 0.3536, 0.653], ["N", 0.5247, 0.1564, 0.6146], ["O", 0.2145, 0.2396, 0.4892], ["N", 0.4094, 0.3956, 0.9684], ["O", 0.58, 0.1955, 0.7729], ["O", 0.7526, 0.7933, 0.5618], ["O", 0.0982, 0.1639, 0.9771], ["Lu", 0.6308, 0.3471, 0.7239], ["Ga", 0.9701, 0.403, 0.5699], ["Lu", 0.1539, 0.5932, 0.7829], ["O", 0.9426, 0.5316, 0.9079], ["O", 0.9736, 0.2505, 0.8883], ["O", 0.909, 0.888, 0.6249], ["O", 0.4738, 0.9412, 0.5778], ["N", 0.5247, 0.4859, 0.6011], ["O", 0.2424, 0.0089, 0.9408], ["O", 0.2482, 0.2642, 0.6409], ["Ga", 0.6392, 0.6043, 0.7825], ["O", 0.2225, 0.8058, 0.5665], ["Ga", 0.4385, 0.176, 0.8053], ["O", 0.104, 0.0073, 0.8127], ["Lu", 0.6265, 0.1157, 0.9057], ["O", 0.1798, 0.7953, 0.783], ["Lu", 0.3646, 0.0034, 0.8707], ["Ga", 0.8746, 0.8116, 0.5196], ["O", 0.7816, 0.6981, 0.4851], ["O", 0.4904, 0.1823, 0.9515], ["Lu", 0.202, 0.0975, 0.6758], ["O", 0.9279, 0.8859, 0.7228], ["O", 0.6705, 0.1382, 0.7005], ["O", 0.6152, 0.1284, 0.4517], ["O", 0.2067, 0.4629, 0.7281], ["Ga", 0.2387, 0.9602, 0.7801], ["O", 0.5084, 0.8137, 0.7293], ["N", 0.1408, 0.4209, 0.5607], ["O", 0.4381, 0.3612, 0.7047], ["N", 0.3938, 0.0099, 0.7954], ["O", 0.6822, 0.0975, 0.5393], ["Ga", 0.6886, 0.4426, 0.6011], ["O", 0.027, 0.631, 0.7344]]}, "structure_after_r2scan": {"lattice_angstrom": [[11.106, 0.0, 0.0], [0.0, 11.106, 0.0], [0.0, 0.0, 31.713]], "sites_fractional": [["Si", 0.9729, 0.9902, 0.4399], ["Ge", 0.2711, 0.2756, 0.4428], ["Si", 0.0144, 0.5194, 0.4408], ["Ge", 0.2218, 0.7328, 0.4347], ["Si", 0.5142, 0.0213, 0.4448], ["Ge", 0.7188, 0.2345, 0.43], ["Si", 0.4893, 0.4785, 0.438], ["Ge", 0.7777, 0.767, 0.4345], ["Si", 0.1201, 0.3761, 0.3989], ["Ge", 0.3772, 0.1257, 0.3983], ["Si", 0.1111, 0.8792, 0.3953], ["Ge", 0.3793, 0.6236, 0.3967], ["Si", 0.6108, 0.3747, 0.3893], ["Ge", 0.8722, 0.1212, 0.3929], ["Si", 0.6162, 0.8772, 0.3994], ["Ge", 0.8874, 0.6246, 0.3918], ["Si", 0.0032, 0.2498, 0.352], ["Ge", 0.2461, 0.0017, 0.3525], ["Si", 0.0039, 0.7529, 0.3484], ["Ge", 0.2455, 0.4986, 0.3519], ["Si", 0.495, 0.2436, 0.3488], ["Ge", 0.7412, 0.9957, 0.3505], ["Si", 0.5025, 0.7499, 0.3523], ["Ge", 0.747, 0.5011, 0.3501], ["Si", 0.1223, 0.125, 0.3064], ["Ge", 0.3778, 0.375, 0.3064], ["Si", 0.1223, 0.625, 0.3064], ["Ge", 0.3778, 0.875, 0.3064], ["Si", 0.6223, 0.125, 0.3064], ["Ge", 0.8778, 0.375, 0.3064], ["Si", 0.6223, 0.625, 0.3064], ["Ge", 0.8778, 0.875, 0.3064], ["Si", 0.0027, 0.0, 0.2627], ["Ge", 0.2472, 0.25, 0.2627], ["Si", 0.0027, 0.5, 0.2627], ["Ge", 0.2472, 0.75, 0.2627], ["Si", 0.5027, 0.0, 0.2627], ["Ge", 0.7472, 0.25, 0.2627], ["Si", 0.5027, 0.5, 0.2627], ["Ge", 0.7472, 0.75, 0.2627], ["Si", 0.1223, 0.375, 0.2189], ["Ge", 0.3778, 0.125, 0.2189], ["Si", 0.1223, 0.875, 0.2189], ["Ge", 0.3778, 0.625, 0.2189], ["Si", 0.6223, 0.375, 0.2189], ["Ge", 0.8778, 0.125, 0.2189], ["Si", 0.6223, 0.875, 0.2189], ["Ge", 0.8778, 0.625, 0.2189], ["Si", 0.0027, 0.25, 0.1751], ["Ge", 0.2472, 0.0, 0.1751], ["Si", 0.0027, 0.75, 0.1751], ["Ge", 0.2472, 0.5, 0.1751], ["Si", 0.5027, 0.25, 0.1751], ["Ge", 0.7472, 0.0, 0.1751], ["Si", 0.5027, 0.75, 0.1751], ["Ge", 0.7472, 0.5, 0.1751], ["Si", 0.1223, 0.125, 0.1313], ["Ge", 0.3778, 0.375, 0.1313], ["Si", 0.1223, 0.625, 0.1313], ["Ge", 0.3778, 0.875, 0.1313], ["Si", 0.6223, 0.125, 0.1313], ["Ge", 0.8778, 0.375, 0.1313], ["Si", 0.6223, 0.625, 0.1313], ["Ge", 0.8778, 0.875, 0.1313], ["Si", 0.0046, 0.9956, 0.0886], ["Ge", 0.2457, 0.2547, 0.0884], ["Si", 0.0093, 0.5037, 0.0874], ["Ge", 0.2486, 0.7502, 0.0849], ["Si", 0.5015, 0.0022, 0.0845], ["Ge", 0.7476, 0.2404, 0.088], ["Si", 0.5098, 0.4935, 0.0875], ["Ge", 0.7494, 0.7479, 0.0848], ["Si", 0.1364, 0.3884, 0.0428], ["Ge", 0.3746, 0.1395, 0.0421], ["Si", 0.1146, 0.8768, 0.0399], ["Ge", 0.3971, 0.6293, 0.045], ["Si", 0.623, 0.3589, 0.0429], ["Ge", 0.8835, 0.1182, 0.0456], ["Si", 0.6251, 0.8772, 0.0394], ["Ge", 0.8921, 0.6267, 0.0414], ["Si", 0.0029, 0.2588, 0.0092], ["Ge", 0.2144, 0.0433, 0.999], ["Si", 0.9816, 0.7692, 0.9914], ["Ge", 0.2922, 0.5018, 0.9959], ["Si", 0.4724, 0.2739, 0.9941], ["Ge", 0.7804, 0.9743, 0.9971], ["Si", 0.4914, 0.7662, 0.9962], ["Ge", 0.7926, 0.4542, 0.0096], ["O", 0.0755, 0.4102, 0.8092], ["O", 0.2273, 0.1789, 0.8744], ["N", 0.3718, 0.9987, 0.679], ["O", 0.0641, 0.7294, 0.951], ["O", 0.4575, 0.9804, 0.4897], ["Lu", 0.8408, 0.6069, 0.8557], ["O", 0.4668, 0.1855, 0.8639], ["O", 0.7287, 0.5094, 0.9624], ["O", 0.0503, 0.6548, 0.8467], ["O", 0.6346, 0.361, 0.546], ["O", 0.2483, 0.8414, 0.879], ["Lu", 0.5887, 0.7391, 0.6784], ["Lu", 0.3652, 0.3082, 0.906], ["N", 0.356, 0.6231, 0.5458], ["O", 0.8993, 0.9715, 0.5451], ["Lu", 0.7379, 0.9742, 0.5872], ["O", 0.6409, 0.3291, 0.9135], ["Ga", 0.4086, 0.4717, 0.8127], ["Lu", 0.0745, 0.8074, 0.714], ["Lu", 0.0058, 0.3456, 0.7522], ["N", 0.8977, 0.3425, 0.9848], ["O", 0.7819, 0.66, 0.7881], ["O", 0.9378, 0.4867, 0.4819], ["N", 0.3463, 0.5994, 0.7801], ["O", 0.9902, 0.3964, 0.6332], ["Lu", 0.2443, 0.8033, 0.945], ["Lu", 0.594, 0.7704, 0.8855], ["Ga", 0.1552, 0.4024, 0.6213], ["Lu", 0.3738, 0.8231, 0.5347], ["Lu", 0.1071, 0.5672, 0.9052], ["O", 0.7901, 0.1237, 0.6295], ["O", 0.5686, 0.5227, 0.4784], ["Ga", 0.1845, 0.3193, 0.8395], ["Ga", 0.7383, 0.2391, 0.5294], ["N", 0.5603, 0.7443, 0.8159], ["O", 0.4181, 0.7236, 0.6462], ["O", 0.2593, 0.5995, 0.9514], ["O", 0.6325, 0.9196, 0.6528], ["O", 0.4554, 0.4437, 0.8692], ["O", 0.8432, 0.4041, 0.7205], ["Lu", 0.0796, 0.8481, 0.8474], ["Ga", 0.2776, 0.3245, 0.7414], ["N", 0.7812, 0.816, 0.8662], ["N", 0.8154, 0.5096, 0.5732], ["O", 0.6165, 0.5855, 0.7247], ["O", 0.5164, 0.9484, 0.8932], ["O", 0.1618, 0.9803, 0.7292], ["O", 0.2464, 0.7841, 0.4859], ["Lu", 0.8265, 0.5955, 0.7226], ["O", 0.3653, 0.2909, 0.5611], ["Lu", 0.4747, 0.1184, 0.5479], ["O", 0.8819, 0.8818, 0.4597], ["Lu", 0.4153, 0.3278, 0.6321], ["Ga", 0.3872, 0.607, 0.6039], ["Lu", 0.6284, 0.3434, 0.8463], ["N", 0.6952, 0.9651, 0.7703], ["N", 0.7274, 0.1648, 0.8514], ["Ga", 0.8468, 0.9031, 0.9131], ["O", 0.1448, 0.8995, 0.6519], ["O", 0.2464, 0.7258, 0.7046], ["Ga", 0.3054, 0.8455, 0.67], ["O", 0.7531, 0.0303, 0.9433], ["Lu", 0.0693, 0.9168, 0.5891], ["Lu", 0.0776, 0.119, 0.9118], ["Lu", 0.4542, 0.4508, 0.5342], ["O", 0.2087, 0.4139, 0.8867], ["O", 0.7729, 0.6809, 0.6659], ["Lu", 0.5656, 0.5092, 0.9318], ["Lu", 0.8339, 0.3783, 0.9207], ["Ga", 0.7297, 0.1144, 0.7947], ["N", 0.1249, 0.1093, 0.57], ["O", 0.378, 0.8534, 0.9876], ["O", 0.122, 0.6122, 0.4579], ["O", 0.3869, 0.3909, 0.461], ["O", 0.5726, 0.4502, 0.7909], ["Ga", 0.4273, 0.7478, 0.7797], ["Ga", 0.8753, 0.2512, 0.8399], ["Lu", 0.5237, 0.012, 0.7369], ["Lu", 0.8689, 0.2846, 0.6637], ["O", 0.8085, 0.4118, 0.8454], ["O", 0.017, 0.0774, 0.4765], ["Ga", 0.9932, 0.112, 0.5331], ["N", 0.8879, 0.2061, 0.7829], ["O", 0.9939, 0.9585, 0.8951], ["Lu", 0.817, 0.9863, 0.6815], ["Ga", 0.1984, 0.2561, 0.5485], ["O", 0.9632, 0.1318, 0.6916], ["Ga", 0.6422, 0.1909, 0.6459], ["O", 0.2757, 0.511, 0.6388], ["O", 0.9838, 0.7373, 0.5525], ["O", 0.6603, 0.5864, 0.8811], ["N", 0.868, 0.8532, 0.9719], ["Lu", 0.1589, 0.6481, 0.5319], ["Lu", 0.7576, 0.5049, 0.5041], ["Ga", 0.7139, 0.8402, 0.8083], ["Lu", 0.9992, 0.0615, 0.7574], ["O", 0.896, 0.2493, 0.5483], ["Lu", 0.3291, 0.5595, 0.704], ["O", 0.1518, 0.2171, 0.7344], ["Lu", 0.8471, 0.6963, 0.6039], ["O", 0.5336, 0.7046, 0.9511], ["O", 0.759, 0.3118, 0.4769], ["Ga", 0.4779, 0.9998, 0.6339], ["N", 0.3241, 0.32, 0.7999], ["N", 0.6785, 0.3548, 0.6542], ["N", 0.5069, 0.1583, 0.6157], ["O", 0.2356, 0.2183, 0.4919], ["N", 0.4016, 0.3964, 0.9708], ["O", 0.5705, 0.2079, 0.7774], ["O", 0.7362, 0.7934, 0.5636], ["O", 0.0919, 0.1661, 0.9797], ["Lu", 0.6144, 0.3477, 0.7251], ["Ga", 0.9534, 0.4045, 0.5708], ["Lu", 0.1394, 0.6015, 0.7853], ["O", 0.9292, 0.5355, 0.9097], ["O", 0.9671, 0.256, 0.8885], ["O", 0.8923, 0.8863, 0.6281], ["O", 0.464, 0.9437, 0.5779], ["N", 0.509, 0.4906, 0.6032], ["O", 0.2294, 0.0069, 0.9436], ["O", 0.2318, 0.269, 0.6452], ["Ga", 0.6211, 0.6091, 0.7843], ["O", 0.2113, 0.8096, 0.5675], ["Ga", 0.4252, 0.1812, 0.8062], ["O", 0.1041, 0.0166, 0.8143], ["Lu", 0.6154, 0.1163, 0.9067], ["O", 0.1679, 0.8001, 0.7849], ["Lu", 0.3521, 0.0071, 0.8704], ["Ga", 0.8594, 0.815, 0.5216], ["O", 0.7723, 0.7012, 0.4863], ["O", 0.4832, 0.1837, 0.9536], ["Lu", 0.1766, 0.0992, 0.6742], ["O", 0.92, 0.9063, 0.7299], ["O", 0.6482, 0.1461, 0.7032], ["O", 0.6136, 0.128, 0.4534], ["O", 0.1838, 0.4616, 0.7308], ["Ga", 0.2329, 0.9615, 0.7805], ["O", 0.4881, 0.8158, 0.7307], ["N", 0.124, 0.4174, 0.561], ["O", 0.4184, 0.3615, 0.7076], ["N", 0.3851, 0.0151, 0.7966], ["O", 0.6641, 0.0995, 0.5415], ["Ga", 0.6716, 0.443, 0.6021], ["O", 0.0067, 0.6357, 0.7377]]}, "definitions": "The barrier for holes is the channel's valence edge less the insulator's, and that for electrons is the insulator's conduction edge less the channel's. By our own rule, the glass's valence edge passes over one filled level for every 20 anions, which in oxides usually puts it 0.2 to 0.7 eV under the highest, and with nitrogen can put it further. Its conduction edge passes over up to as many empty levels that are spread over fewer than ten atoms.", "run_times": ["r²SCAN and HSE06 on the channel's crystal in our DFT code (8 atoms): 40 s on 16 vCPUs (AMD EPYC).", "melt, quench and vibrations of the glass with PET-MAD, 6 runs (111 atoms): 1,214 to 3,063 s each on 4 vCPUs (AMD EPYC, Intel Xeon).", "r²SCAN relaxation of the glass in our DFT code, 6 runs (111 atoms): 275 to 1,348 s each on 16 vCPUs (AMD EPYC, Intel Xeon).", "levels of the glass in our DFT code, once with HSE06 and twice with dielectric-dependent PBE0, 6 runs (111 atoms): 547 to 799 s each on 16 vCPUs (AMD EPYC).", "melt and quench of the insulator on the channel with PET-MAD, 10 runs (232 atoms): 515 to 1,871 s each on 16 vCPUs (AMD EPYC, Intel Xeon).", "r²SCAN relaxation of the stack in our DFT code, 10 runs (232 atoms): 303 to 529 s each on 16 vCPUs (AMD EPYC)."]}